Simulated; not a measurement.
{"material": "amorphous SiO₂/largely crystalline HfO₂ with an oxide layer of 50% Mg and 50% Sr", "family": "dipole layers between amorphous silica and largely crystalline hafnia", "design": {"dopant": "Mg", "codopant": "Sr", "share": 50}, "added_cations_1e14_per_cm2": {"Mg": 3.63, "Sr": 3.63}, "method": "Learned potentials made this structure. NEP89 quenched the two films, and PET-MAD relaxed them, and then, with every mass set to 25 u, melted the middle of the stack at 5000 K, held it at 3200 K for 4.5 ps, cooled it to 1400 K in 9 ps and then to 100 K, and relaxed it. r²SCAN at 500 eV (PAW, Γ point, dipole correction) then relaxed it for up to 12 steps, towards 0.12 eV/Å. Atoms tagged 0 stayed where the potentials put them, and those tagged 2 moved as one body. The undoped stacks' and crystalline oxides' values were calculated beforehand in the DFT code, with the same PAW files. A threshold shift is the vacuum step of a blank, which is the same stack with a layer of HfO₂, less this stack's.", "check_against_measurements": "This method missed its check: for six elements, differences between mean shifts were 0.32 V off, where 0.25 was allowed and predicting no change gives 0.44. That supports a large change's direction, and not its size. The other quantities are unchecked. Measured with Sr alone, in other stacks: the most negative of five caps of unknown dose (Kirsch et al., Applied Physics Letters, 2008), whose shifts were 0.25 to 0.6 V in size (Sivasubramani et al., VLSI Symposium 2007).", "limits": "There is no silicon channel, gate metal or fixed charge, and the layer was put at the interface by hand. The potentials have no explicit long-range electrostatics. PET-MAD's energies favour large dipoles more than r²SCAN's do, so it probably exaggerates differences between layers. The slab's free faces can set its gap. The melt's height is fixed by an assumed volume for each oxide, which the added thickness mostly repeats.", "note": "This is one small glass. Its step scatters from glass to glass by 0.6 to 1.2 V, depending on the layer, so only the mean of many is a prediction. A state's shares are as the DFT code divides it among the atoms, and another division would give other shares.", "zero_of_the_shifts": "The blank only adds HfO₂ to HfO₂, which should shift nothing, yet its vacuum step lies 0.26 ± 0.05 V from that of the stack with no layer, for an unknown cause. So the zero of these shifts is unsure by about that much, and those from the blank were mostly more negative than the measured ones.", "threshold_shift_of_all_cells_V": {"mean": -0.717, "standard_error": 0.08, "cells": 128, "mean_from_the_stack_with_no_layer": -0.452}, "r2SCAN": {"vacuum_step_hafnia_less_silica_eV": -1.524, "slab_gap_eV": 4.267, "highest_filled_state_shares": {"Si": 0.04, "O": 0.95, "Hf": 0.0, "Mg": 0.01, "Sr": 0.0}, "lowest_empty_state_shares": {"Si": 0.0, "O": 0.41, "Hf": 0.57, "Mg": 0.01, "Sr": 0.01}, "threshold_shift_V": -0.408, "largest_force_left_eV_per_angstrom": 0.074, "dopants": {"Mg": {"effective_coordination_number": 3.89, "oxygen_bond_angstrom": 1.99, "share_of_its_oxygens_on_Si": 0.47, "share_of_its_oxygens_on_Hf": 0.65}, "Sr": {"effective_coordination_number": 5.49, "oxygen_bond_angstrom": 2.614, "share_of_its_oxygens_on_Si": 0.55, "share_of_its_oxygens_on_Hf": 0.68}}, "Si_O_Si_bridges": 39, "oxygens_on_one_Si": 18, "O_O_bonds": 0}, "structure_from_the_learned_potentials": {"cell_angstrom": [10.5, 10.5, 29.0], "elements": "Si O O O O Si Si O O O Si O Si O O Si Si O Si Si O O O O O O O Si O O Si O O O O O O O Si O Si Si O O Si O Si O O O O Si O O O O Si O O O Si O O Si O O Si O O Si Si Si O Hf Hf O O O O O O O O Hf O Hf O O O O O Hf O Hf O Hf O O O O O Hf Hf O O Hf Hf O O O O O Hf Hf O O O O Hf Hf O O O O Hf Hf O O O O Hf Hf O O Hf Hf O Hf Hf O O O Hf O O O Mg O O Mg Sr O Sr Mg O O Sr Mg O Sr", "tags": "0000010110110111001010101011001011000011011001010110110111100001101001002212221211111122212121211221211122121112221111221221121112222221122122111111111111111111", "positions_angstrom": [[2.89, 8.423, 5.989], [7.888, 6.806, 6.337], [8.286, 2.009, 7.315], [9.665, 8.575, 5.841], [4.387, 8.602, 5.414], [7.966, 5.21, 12.561], [6.776, 9.222, 8.87], [4.301, 3.948, 9.523], [1.332, 7.227, 12.483], [8.072, 8.752, 8.007], [1.782, 0.95, 14.701], [10.45, 6.22, 10.518], [1.938, 3.24, 7.056], [7.277, 10.336, 9.992], [8.697, 3.841, 16.056], [9.362, 5.127, 10.003], [1.843, 8.073, 8.53], [3.144, 2.26, 6.576], [7.18, 4.444, 16.318], [1.388, 6.0, 6.531], [5.772, 2.193, 10.83], [4.971, 0.527, 5.824], [1.418, 2.039, 13.489], [1.742, 9.541, 5.632], [8.062, 5.215, 10.93], [8.966, 5.626, 8.525], [6.135, 3.836, 15.237], [10.134, 4.477, 16.538], [0.643, 9.047, 7.989], [0.4, 2.81, 6.752], [10.174, 1.999, 10.284], [2.182, 4.626, 6.293], [1.052, 1.361, 10.941], [0.213, 3.484, 17.687], [7.006, 9.18, 5.579], [5.868, 2.868, 6.268], [1.496, 6.551, 8.062], [10.315, 5.756, 6.233], [2.14, 1.91, 12.021], [6.369, 8.18, 10.102], [8.16, 8.385, 6.412], [6.184, 3.044, 13.804], [3.36, 1.047, 14.999], [10.125, 0.452, 6.361], [8.85, 5.644, 6.902], [2.536, 3.324, 11.378], [0.329, 9.528, 6.451], [1.813, 8.114, 10.145], [4.987, 1.571, 8.327], [10.013, 3.614, 10.082], [3.237, 0.742, 12.125], [9.874, 1.693, 7.333], [9.129, 1.367, 11.302], [4.632, 2.859, 13.48], [2.157, 7.042, 5.554], [7.161, 6.03, 16.227], [6.921, 9.242, 11.267], [2.49, 5.614, 10.458], [0.967, 1.374, 16.068], [5.635, 9.435, 7.744], [4.702, 1.822, 6.735], [6.578, 3.609, 8.63], [3.113, 8.473, 7.606], [1.414, 6.704, 10.942], [1.342, 9.968, 14.14], [1.97, 3.516, 8.641], [2.785, 4.086, 9.965], [10.328, 1.296, 8.818], [8.047, 4.34, 6.438], [5.422, 2.767, 9.419], [7.188, 3.207, 7.16], [5.518, 9.542, 6.13], [3.488, 2.08, 21.759], [10.487, 0.609, 23.152], [0.368, 6.299, 14.159], [6.983, 2.079, 21.763], [5.232, 4.567, 23.529], [5.238, 7.008, 23.58], [5.196, 8.591, 19.975], [5.239, 9.816, 23.525], [5.19, 3.3, 19.836], [4.102, 8.86, 17.596], [8.68, 8.641, 20.032], [3.659, 9.806, 19.408], [3.79, 6.006, 17.604], [0.148, 4.63, 19.464], [10.484, 4.607, 21.572], [10.482, 7.331, 21.766], [10.493, 9.858, 21.568], [9.991, 8.732, 17.608], [1.74, 9.813, 23.523], [5.606, 9.51, 16.268], [3.485, 4.608, 21.573], [3.508, 4.855, 19.255], [10.485, 2.082, 21.766], [8.44, 7.436, 17.076], [1.787, 8.938, 19.681], [3.486, 7.328, 21.769], [8.733, 4.567, 23.527], [1.694, 5.888, 19.374], [6.99, 7.326, 21.76], [1.726, 2.065, 17.882], [4.724, 0.67, 13.426], [0.658, 0.927, 18.955], [1.74, 1.755, 23.575], [3.488, 0.609, 23.15], [5.11, 2.09, 18.185], [8.732, 7.011, 23.586], [7.451, 8.977, 15.549], [5.467, 0.597, 19.485], [8.772, 3.804, 19.909], [3.492, 9.853, 21.568], [6.986, 5.861, 23.156], [8.734, 3.197, 22.054], [5.22, 5.831, 19.729], [4.573, 9.324, 14.546], [7.826, 6.331, 18.733], [2.164, 6.925, 15.025], [6.985, 0.611, 23.154], [8.735, 8.447, 22.051], [8.504, 0.355, 18.707], [1.733, 4.563, 23.528], [8.74, 9.82, 23.519], [7.314, 3.698, 12.841], [6.959, 4.798, 19.511], [1.735, 8.444, 22.051], [6.735, 8.536, 17.85], [10.0, 5.82, 17.466], [3.485, 3.363, 17.664], [5.233, 1.76, 23.582], [5.235, 3.199, 22.054], [5.239, 8.445, 22.052], [1.729, 7.006, 23.581], [6.986, 9.857, 21.571], [10.481, 5.859, 23.157], [7.043, 9.778, 19.48], [3.356, 0.92, 18.228], [1.736, 3.197, 22.052], [3.483, 5.859, 23.159], [6.05, 0.858, 16.771], [8.734, 1.76, 23.581], [6.987, 4.604, 21.572], [10.274, 9.737, 19.344], [9.507, 7.328, 15.079], [5.84, 9.987, 12.181], [6.694, 1.478, 13.785], [7.309, 1.618, 11.692], [7.045, 6.305, 13.227], [9.519, 5.28, 13.089], [7.837, 7.883, 13.932], [3.56, 4.744, 15.482], [1.719, 3.348, 19.798], [1.772, 7.432, 17.47], [5.199, 7.264, 18.428], [6.613, 3.748, 17.702], [8.21, 8.863, 12.179], [8.764, 0.643, 16.351], [2.737, 8.568, 14.198], [0.713, 4.669, 15.365], [0.002, 9.747, 11.916]]}, "structure_after_r2SCAN": {"cell_angstrom": [10.5, 10.5, 29.0], "elements": "Si O O O O Si Si O O O Si O Si O O Si Si O Si Si O O O O O O O Si O O Si O O O O O O O Si O Si Si O O Si O Si O O O O Si O O O O Si O O O Si O O Si O O Si O O Si Si Si O Hf Hf O O O O O O O O Hf O Hf O O O O O Hf O Hf O Hf O O O O O Hf Hf O O Hf Hf O O O O O Hf Hf O O O O Hf Hf O O O O Hf Hf O O O O Hf Hf O O Hf Hf O Hf Hf O O O Hf O O O Mg O O Mg Sr O Sr Mg O O Sr Mg O Sr", "tags": "0000010110110111001010101011001011000011011001010110110111100001101001002212221211111122212121211221211122121112221111221221121112222221122122111111111111111111", "positions_angstrom": [[2.89, 8.423, 5.989], [7.888, 6.806, 6.337], [8.286, 2.009, 7.315], [9.665, 8.575, 5.841], [4.387, 8.602, 5.414], [7.882, 5.101, 12.484], [6.776, 9.222, 8.87], [4.306, 3.95, 9.52], [1.32, 7.13, 12.479], [8.072, 8.752, 8.007], [1.748, 0.72, 14.588], [10.42, 6.207, 10.518], [1.938, 3.24, 7.056], [7.212, 10.274, 10.069], [8.628, 3.451, 15.92], [9.342, 5.103, 9.995], [1.843, 8.073, 8.53], [3.144, 2.26, 6.576], [7.11, 4.048, 16.207], [1.388, 6.0, 6.531], [5.753, 2.151, 10.8], [4.971, 0.527, 5.824], [1.449, 1.892, 13.435], [1.742, 9.541, 5.632], [8.003, 5.169, 10.859], [8.966, 5.626, 8.525], [6.051, 3.509, 15.119], [10.073, 4.098, 16.369], [0.643, 9.047, 7.989], [0.4, 2.81, 6.752], [10.177, 1.99, 10.283], [2.182, 4.626, 6.293], [1.053, 1.322, 10.902], [0.148, 3.113, 17.523], [7.006, 9.18, 5.579], [5.868, 2.868, 6.268], [1.496, 6.551, 8.062], [10.315, 5.756, 6.233], [2.176, 1.816, 11.967], [6.405, 8.075, 10.014], [8.16, 8.385, 6.412], [6.066, 2.86, 13.611], [3.315, 0.842, 14.941], [10.125, 0.452, 6.361], [8.85, 5.644, 6.902], [2.54, 3.257, 11.355], [0.329, 9.528, 6.451], [1.794, 8.084, 10.149], [4.987, 1.571, 8.327], [10.018, 3.604, 10.081], [3.244, 0.616, 12.01], [9.874, 1.693, 7.333], [9.129, 1.325, 11.272], [4.493, 2.678, 13.385], [2.157, 7.042, 5.554], [7.123, 5.638, 16.164], [6.867, 9.044, 11.267], [2.477, 5.573, 10.462], [0.88, 1.064, 15.932], [5.635, 9.435, 7.744], [4.702, 1.822, 6.735], [6.578, 3.609, 8.63], [3.113, 8.473, 7.606], [1.398, 6.659, 10.925], [1.345, 9.764, 13.953], [1.97, 3.516, 8.641], [2.788, 4.054, 9.962], [10.328, 1.296, 8.818], [8.047, 4.34, 6.438], [5.418, 2.769, 9.408], [7.188, 3.207, 7.16], [5.518, 9.542, 6.13], [3.381, 1.592, 21.627], [10.38, 0.122, 23.02], [0.313, 6.038, 14.078], [6.876, 1.591, 21.631], [5.125, 4.079, 23.397], [5.131, 6.52, 23.448], [5.081, 8.11, 19.849], [5.132, 9.328, 23.393], [5.089, 2.829, 19.716], [4.003, 8.444, 17.474], [8.578, 8.153, 19.897], [3.565, 9.358, 19.277], [3.659, 5.567, 17.491], [0.013, 4.203, 19.331], [10.377, 4.119, 21.44], [10.375, 6.843, 21.634], [10.385, 9.37, 21.436], [9.952, 8.286, 17.527], [1.633, 9.326, 23.391], [5.538, 9.117, 16.157], [3.378, 4.12, 21.441], [3.413, 4.408, 19.128], [10.378, 1.594, 21.634], [8.402, 7.009, 17.032], [1.68, 8.505, 19.566], [3.378, 6.84, 21.637], [8.626, 4.079, 23.395], [1.594, 5.418, 19.275], [6.883, 6.839, 21.628], [1.619, 1.662, 17.791], [4.657, 0.43, 13.372], [0.442, 0.479, 18.688], [1.632, 1.267, 23.443], [3.381, 0.121, 23.018], [4.988, 1.646, 18.064], [8.624, 6.523, 23.455], [7.411, 8.741, 15.485], [5.37, 0.114, 19.323], [8.679, 3.272, 19.788], [3.384, 9.365, 21.436], [6.879, 5.373, 23.024], [8.627, 2.709, 21.922], [5.164, 5.366, 19.55], [4.455, 9.06, 14.471], [7.908, 5.81, 18.685], [2.108, 6.599, 14.941], [6.877, 0.124, 23.022], [8.628, 7.959, 21.919], [8.357, -0.124, 18.616], [1.626, 4.075, 23.396], [8.632, 9.332, 23.388], [7.186, 3.627, 12.747], [6.896, 4.33, 19.388], [1.628, 7.956, 21.919], [6.634, 8.022, 17.731], [9.956, 5.438, 17.291], [3.389, 2.941, 17.552], [5.126, 1.272, 23.45], [5.127, 2.711, 21.922], [5.131, 7.957, 21.921], [1.622, 6.518, 23.449], [6.879, 9.369, 21.439], [10.374, 5.371, 23.025], [6.926, 9.268, 19.364], [3.224, 0.51, 18.173], [1.629, 2.709, 21.92], [3.375, 5.371, 23.027], [5.928, 0.478, 16.617], [8.626, 1.272, 23.449], [6.88, 4.117, 21.44], [10.173, 9.284, 19.245], [9.468, 7.04, 15.023], [5.708, 9.66, 12.16], [6.588, 1.299, 13.531], [7.265, 1.355, 11.514], [7.008, 6.246, 13.125], [9.442, 5.083, 12.989], [7.875, 7.746, 13.871], [3.409, 4.28, 15.34], [1.57, 2.87, 19.662], [1.685, 7.016, 17.365], [5.054, 6.819, 18.266], [6.546, 3.316, 17.572], [8.203, 8.774, 12.143], [8.723, 0.358, 16.348], [2.64, 8.236, 14.027], [0.626, 4.328, 15.185], [-0.008, 9.664, 11.766]]}, "run_times": ["melt and quench of 2 cells with the learned potential PET-MAD, 64 runs (160 atoms): 1,977 to 6,755 s each on 4 vCPUs (AMD EPYC, Intel Xeon).", "r²SCAN relaxation, 128 runs (160 atoms): 87 to 1,146 s each on 16 vCPUs (AMD EPYC, Intel Xeon).", "HSE06 single point, 4 runs (160 atoms): 406 to 487 s each on 16 vCPUs (AMD EPYC)."]}